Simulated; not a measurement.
{"formula": "Hf4Ni2AsP", "space_group": "Pm", "property": "orbital make-up of the electronic states", "method": {"name": "r²SCAN, with Löwdin's projections of the states", "program": "our DFT code", "known_error": "In our tests on 61 crystals, our DFT code and VASP agreed within 0.05 eV on a centre and 1 point on a share nine times in ten, but another choice of orbitals often changes a share by 10 to 60% of itself, and typically moves a centre by 0.1 eV, or by 0.3 for an early metal's d and 0.7 for a metal's p."}, "notes": ["Our DFT code projects the states on free atoms' orbitals, made orthogonal by Löwdin's method, and our own script averages over energy, so counts and shares are approximate.", "A shell's centre is the mean energy of the middle 80% of its filled states, over all its element's atoms, and its marks are the means around their 10% and 90% points. Its count includes its share of the bonds, so a formally empty shell has one too.", "Energies are from the Fermi level, and states are counted down to −12 eV, or −17 for Hf 5d, As 4s, As 4p and P 3p. A shell may have gaps between its marks, so its centre is a mean and needn't be a level. Weight in a distant band can pull a mark far out, and the centre too.", "Densities of states are of both spins, and are converged to about 5%, except beside narrow peaks and in dips. Those at the Fermi level are averaged over about 0.1 eV, so beside a steep edge they take in its tail.", "The rest of the states lies in shells that aren't named, such as most elements' outer s, or in no orbital, as between the atoms. Most metals' empty p shells aren't projected on, so their neighbours' counts and shares take in part of that weight.", "These states are calculated without spin–orbit coupling, which would split Hf 5d."], "structure": {"cell": {"a": 5.204, "b": 3.611, "c": 7.476, "beta": 109.44}, "sites": [["Hf", "1a", 0, 0, 0], ["Hf", "1a", 0.4937, 0, 0.503], ["Hf", "1b", 0.0727, 0.5, 0.6577], ["Hf", "1b", 0.5492, 0.5, 0.1369], ["Ni", "1a", 0.4291, 0, 0.8655], ["Ni", "1b", 0.1486, 0.5, 0.2781], ["As", "1a", 0.9171, 0, 0.365], ["P", "1b", 0.6411, 0.5, 0.7836]], "relaxed_in": "r²SCAN", "starting_structure": "a calculated one from the Open Quantum Materials Database"}, "values": {"filled_shells": {"Hf 5d": {"electrons_per_atom": 3.1, "centre_eV": -2.43, "lower_mark_eV": -6.7, "upper_mark_eV": -0.4}, "Ni 3d": {"electrons_per_atom": 8.7, "centre_eV": -2.5, "lower_mark_eV": -3.8, "upper_mark_eV": -1.3}, "As 4s": {"electrons_per_atom": 1.5, "centre_eV": -12.41, "lower_mark_eV": -13.0, "upper_mark_eV": -8.0}, "As 4p": {"electrons_per_atom": 3.8, "centre_eV": -4.51, "lower_mark_eV": -6.5, "upper_mark_eV": -1.5}, "P 3p": {"electrons_per_atom": 3.8, "centre_eV": -4.64, "lower_mark_eV": -6.6, "upper_mark_eV": -1.6}}, "states_at_the_fermi_level_per_eV_per_atom": 0.52, "mean_states_per_eV_per_atom_in_ranges_from_the_fermi_level": {"−1.5 to 0 eV": 0.7, "−0.3 to 0 eV": 0.53, "0 to 0.3 eV": 0.59, "0 to 1.5 eV": 0.48}, "shares_at_the_fermi_level_percent": {"Hf 5d": 65, "Ni 3d": 21, "As 4p": 2, "P 3p": 2, "the rest": 10}, "states_at_the_fermi_level_per_eV_per_atom_of_its_element": {"Hf 5d": 0.69, "Ni 3d": 0.45, "As 4s": 0.008, "As 4p": 0.075, "P 3p": 0.065}}, "ground_state": {"method": "r²SCAN", "program": "our DFT code", "energy_above_hull_meV_per_atom": 3, "magnetic_order": "none"}, "notes_on_the_results": {"notes": ["Within 1.5 eV of the Fermi level the density of states, per eV and atom and averaged over about 0.1 eV, is highest (0.89) at the lower end of that range. Within 1.5 eV of the Fermi level it is lowest (0.32) at +1.35 eV."]}, "run_times": {"this_property": ["Our DFT code, r²SCAN single point with density of states (8 atoms, 350 k-points, 2,520-point k-mesh for the density of states): 89 s on 16 vCPUs (AMD EPYC)."]}}